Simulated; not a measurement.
{"material": "amorphous SiO₂/largely crystalline HfO₂ with an oxide layer of 50% Ge and 50% Lu, at 10.9×10¹⁴ cations/cm²", "family": "thinner and thicker dipole layers between amorphous silica and largely crystalline hafnia", "design": {"dopant": "Ge", "codopant": "Lu", "share": 50, "cations": 12}, "added_cations_1e14_per_cm2": {"Ge": 5.44, "Lu": 5.44}, "method": "Learned potentials made this structure. NEP89 quenched the two films, and PET-MAD relaxed them, and then, with every mass set to 25 u, melted the middle of the stack at 5000 K, held it at 3200 K for 4.5 ps, cooled it to 1400 K in 9 ps and then to 100 K, and relaxed it. r²SCAN at 500 eV (PAW, Γ point, dipole correction) then relaxed it for up to 12 steps, towards 0.12 eV/Å. Atoms tagged 0 stayed where the potentials put them, and those tagged 2 moved as one body. The undoped stacks' and crystalline oxides' values were calculated beforehand in the DFT code, with the same PAW files. A threshold shift is the vacuum step of a blank, which is the same stack with a layer of HfO₂, less this stack's. The blank's layer has as many cations as this one. What HSE06 adds to the blank is taken from a blank with eight. No cell was tested for whether bonds still join the silica to the hafnia.", "check_against_measurements": "At this dose the method failed its check. With La, Al and Y, mean shifts from the blank were 0.37 V off, where predicting no shift gives 0.29, though the three came out in the measured order. From the stack with no layer, which wasn't the check's zero, they were 0.20 V off. The measured values were interpolated or scaled from other doses, and the other elements and quantities are unchecked at this one. No measured shift was compared for Ge. No measured shift was compared for Lu.", "limits": "There is no silicon channel, gate metal or fixed charge, and the layer was put at the interface by hand. The potentials have no explicit long-range electrostatics. PET-MAD's energies favour large dipoles more than r²SCAN's do, so it probably exaggerates differences between layers. The slab's free faces can set its gap. The melt's height is fixed by an assumed volume for each oxide, which the added thickness mostly repeats.", "note": "This is one small glass. Its step scatters from glass to glass by 0.6 to 1.2 V, depending on the layer, so only the mean of many is a prediction. A state's shares are as the DFT code divides it among the atoms, and another division would give other shares.", "zero_of_the_shifts": "The blank only adds HfO₂ to HfO₂, which should shift nothing, yet its vacuum step lies 0.41 ± 0.05 V from that of the stack with no layer, for an unknown cause. So the zero of these shifts is unsure by about that much, and those from the blank were mostly more negative than the measured ones. This layer's mean shift is negative from the blank and positive from the stack with no layer, so the calculation doesn't show which way it moves a threshold.", "threshold_shift_of_all_cells_V": {"mean": -0.181, "standard_error": 0.082, "cells": 127, "mean_from_the_stack_with_no_layer": 0.219}, "r2SCAN": {"vacuum_step_hafnia_less_silica_eV": -1.184, "slab_gap_eV": 3.653, "highest_filled_state_shares": {"O": 0.95, "Si": 0.0, "Hf": 0.04, "Lu": 0.01, "Ge": 0.0}, "lowest_empty_state_shares": {"O": 0.59, "Si": 0.04, "Hf": 0.03, "Lu": 0.05, "Ge": 0.29}, "threshold_shift_V": -0.572, "largest_force_left_eV_per_angstrom": 0.106, "dopants": {"Ge": {"effective_coordination_number": 4.33, "oxygen_bond_angstrom": 1.784, "share_of_its_oxygens_on_Si": 0.36, "share_of_its_oxygens_on_Hf": 0.27}, "Lu": {"effective_coordination_number": 5.31, "oxygen_bond_angstrom": 2.217, "share_of_its_oxygens_on_Si": 0.32, "share_of_its_oxygens_on_Hf": 0.45}}, "Si_O_Si_bridges": 41, "oxygens_on_one_Si": 14, "O_O_bonds": 0}, "structure_from_the_learned_potentials": {"cell_angstrom": [10.5, 10.5, 30.0], "elements": "O O O O O O O O O Si O O Si Si O Si Si Si O O O O O O O Si O O O O O Si O O O O O O O O O O Si Si Si O Si O O O Si O O O Si Si O O Si Si Si O Si O Si Si O O Si O Si Si O Hf O O Hf Hf Hf O O Hf Hf O O O O Hf O O O O Hf Hf Hf Hf Hf O O O O Hf Hf O O O Hf O Hf O O O Hf Hf O O Hf O O Hf O Hf O O O Hf Hf O O O O O O Hf O O O O O O O O O O Lu O O Ge O O O O O O Ge O O O O Lu O O Ge Lu Lu O Ge Lu O O Lu O O O Ge O Ge", "tags": "011011101101010001010010001001110010000111001101111111010001000001001111211122121221111211221111112221122222122211212222221212211111221222121111111111111111111111111111111111111", "positions_angstrom": [[2.528, 2.356, 7.67], [2.188, 5.682, 10.181], [9.669, 2.294, 11.371], [9.384, 2.866, 5.397], [2.907, 3.188, 11.981], [3.383, 5.712, 13.625], [8.172, 10.376, 15.252], [5.701, 1.542, 8.055], [4.926, 2.025, 10.621], [2.928, 6.927, 9.54], [9.777, 0.232, 5.667], [10.419, 5.038, 12.223], [1.121, 2.605, 8.444], [1.545, 0.59, 13.865], [4.651, 5.591, 5.127], [5.046, 5.304, 8.282], [5.757, 1.38, 6.442], [8.856, 9.714, 9.57], [10.267, 6.33, 7.483], [2.462, 1.64, 14.664], [6.161, 8.542, 7.785], [0.676, 4.146, 8.287], [5.585, 8.836, 10.468], [8.3, 8.687, 6.115], [2.06, 7.514, 8.268], [2.782, 2.344, 6.051], [4.565, 9.039, 12.896], [6.246, 7.569, 5.342], [6.214, 5.723, 7.25], [1.186, 1.885, 9.888], [8.019, 4.236, 11.91], [9.112, 5.421, 11.41], [2.756, 3.814, 5.363], [6.211, 10.37, 5.968], [7.407, 2.496, 9.992], [10.495, 1.789, 7.603], [9.468, 9.701, 8.121], [2.093, 6.323, 5.958], [4.251, 1.66, 5.829], [3.179, 7.991, 10.796], [7.452, 1.809, 12.675], [8.124, 8.226, 9.724], [6.706, 8.83, 6.288], [8.045, 3.649, 5.984], [4.626, 8.126, 11.54], [7.368, 10.428, 9.448], [3.29, 5.213, 5.946], [9.799, 8.747, 13.836], [1.241, 0.842, 12.284], [4.498, 6.56, 9.15], [4.378, 2.608, 12.043], [5.551, 4.038, 9.119], [9.939, 10.331, 10.596], [8.662, 6.88, 11.986], [1.117, 7.121, 6.997], [8.1, 2.634, 11.435], [1.428, 1.684, 5.403], [7.371, 4.934, 5.155], [9.78, 4.975, 8.249], [0.282, 1.176, 11.037], [6.162, 5.963, 5.644], [6.855, 2.518, 6.007], [9.676, 9.382, 6.551], [8.59, 4.231, 7.424], [10.389, 1.69, 5.971], [6.67, 8.923, 9.305], [3.717, 4.89, 7.476], [0.492, 8.458, 6.305], [9.702, 9.873, 15.014], [9.254, 5.293, 9.779], [5.888, 2.472, 9.392], [8.558, 7.733, 13.385], [3.428, 9.124, 24.873], [7.999, 9.672, 17.309], [8.85, 4.063, 15.3], [3.893, 3.668, 15.434], [1.679, 2.723, 24.442], [1.68, 7.972, 24.44], [5.152, 6.229, 20.565], [6.931, 6.683, 24.809], [6.003, 2.08, 15.087], [3.428, 5.308, 23.342], [5.179, 7.971, 24.441], [2.225, 9.048, 17.084], [4.042, 1.779, 17.036], [6.461, 7.912, 20.358], [6.464, 4.361, 17.529], [10.432, 0.058, 23.342], [6.528, 0.413, 17.171], [6.848, 5.313, 21.145], [10.427, 3.874, 24.866], [5.178, 9.438, 23.053], [1.576, 0.781, 20.649], [5.183, 9.491, 20.44], [1.997, 7.332, 20.819], [8.728, 1.444, 20.541], [3.503, 7.599, 17.45], [1.619, 9.199, 20.288], [10.43, 6.684, 24.809], [3.43, 1.434, 24.815], [1.68, 4.187, 23.051], [10.454, 5.948, 18.707], [0.773, 9.281, 18.342], [8.681, 9.442, 23.049], [1.681, 1.461, 22.861], [8.682, 6.713, 22.855], [8.679, 2.721, 24.435], [10.43, 9.126, 24.866], [7.274, 4.047, 19.443], [6.926, 3.872, 24.862], [5.176, 1.459, 22.855], [6.93, 1.432, 24.806], [4.942, 2.213, 20.879], [1.501, 3.953, 20.603], [5.179, 6.71, 22.857], [0.177, 2.485, 20.839], [5.177, 2.722, 24.436], [8.678, 4.191, 23.047], [8.685, 1.462, 22.853], [10.428, 5.307, 23.34], [1.682, 6.709, 22.857], [6.929, 0.056, 23.34], [6.974, 2.538, 20.945], [3.429, 3.875, 24.868], [3.62, 0.192, 21.273], [6.928, 5.308, 23.34], [3.429, 0.057, 23.346], [0.407, 5.729, 20.908], [5.241, 6.661, 11.941], [4.648, 10.412, 15.238], [3.223, 5.444, 21.184], [2.918, 2.529, 20.551], [1.682, 9.436, 23.049], [8.68, 7.974, 24.437], [6.964, 10.341, 21.257], [3.429, 6.682, 24.812], [10.429, 1.433, 24.812], [5.177, 4.189, 23.046], [3.908, 7.933, 20.839], [6.93, 9.124, 24.866], [10.114, 6.021, 16.706], [5.225, 0.926, 19.424], [8.639, 2.696, 19.056], [1.856, 7.094, 18.792], [6.491, 0.132, 13.826], [6.23, 5.445, 14.575], [1.067, 0.675, 18.776], [10.011, 5.324, 15.092], [8.58, 10.246, 19.184], [4.68, 6.304, 18.606], [2.978, 5.679, 16.711], [9.991, 9.404, 16.589], [8.793, 6.548, 14.553], [5.096, 3.912, 19.749], [2.789, 4.986, 15.156], [10.189, 0.006, 21.284], [5.363, 3.884, 12.603], [1.139, 4.896, 14.535], [1.257, 4.383, 18.753], [4.401, 4.186, 17.703], [4.043, 7.748, 15.48], [8.501, 5.526, 18.776], [4.211, 1.81, 15.074], [1.927, 4.956, 12.043], [7.686, 5.946, 16.708], [7.295, 7.91, 17.184], [3.727, 9.108, 14.479], [8.481, 8.653, 20.718], [9.908, 7.895, 19.244], [4.586, 9.274, 18.369], [7.165, 3.489, 14.147], [2.122, 9.564, 14.037], [7.24, 8.623, 13.399], [4.575, 1.441, 13.151], [4.923, 0.431, 17.715], [0.108, 0.63, 14.608], [5.143, 5.54, 13.249]]}, "structure_after_r2SCAN": {"cell_angstrom": [10.5, 10.5, 30.0], "elements": "O O O O O O O O O Si O O Si Si O Si Si Si O O O O O O O Si O O O O O Si O O O O O O O O O O Si Si Si O Si O O O Si O O O Si Si O O Si Si Si O Si O Si Si O O Si O Si Si O Hf O O Hf Hf Hf O O Hf Hf O O O O Hf O O O O Hf Hf Hf Hf Hf O O O O Hf Hf O O O Hf O Hf O O O Hf Hf O O Hf O O Hf O Hf O O O Hf Hf O O O O O O Hf O O O O O O O O O O Lu O O Ge O O O O O O Ge O O O O Lu O O Ge Lu Lu O Ge Lu O O Lu O O O Ge O Ge", "tags": "011011101101010001010010001001110010000111001101111111010001000001001111211122121221111211221111112221122222122211212222221212211111221222121111111111111111111111111111111111111", "positions_angstrom": [[2.528, 2.356, 7.67], [2.106, 5.69, 10.195], [9.637, 2.301, 11.412], [9.384, 2.866, 5.397], [2.756, 3.068, 11.768], [3.096, 5.497, 13.38], [7.953, 10.239, 14.957], [5.701, 1.542, 8.055], [4.883, 1.963, 10.525], [2.888, 6.906, 9.539], [9.777, 0.232, 5.667], [10.079, 5.222, 12.458], [1.121, 2.605, 8.444], [1.367, 0.391, 13.72], [4.651, 5.591, 5.127], [5.046, 5.304, 8.282], [5.757, 1.38, 6.442], [8.797, 9.699, 9.537], [10.267, 6.33, 7.483], [2.246, 1.407, 14.574], [6.161, 8.542, 7.785], [0.676, 4.146, 8.287], [5.553, 8.786, 10.464], [8.3, 8.687, 6.115], [2.06, 7.514, 8.268], [2.782, 2.344, 6.051], [4.373, 9.026, 12.808], [6.246, 7.569, 5.342], [6.214, 5.723, 7.25], [1.114, 1.901, 9.878], [7.857, 4.137, 11.821], [8.85, 5.38, 11.383], [2.756, 3.814, 5.363], [6.211, 10.37, 5.968], [7.423, 2.436, 9.907], [10.495, 1.789, 7.603], [9.468, 9.701, 8.121], [2.093, 6.323, 5.958], [4.251, 1.66, 5.829], [3.106, 8.028, 10.711], [7.295, 1.691, 12.537], [8.101, 8.203, 9.66], [6.706, 8.83, 6.288], [8.045, 3.649, 5.984], [4.53, 8.09, 11.491], [7.31, 10.4, 9.447], [3.29, 5.213, 5.946], [9.498, 8.635, 13.456], [1.226, 0.733, 12.146], [4.462, 6.53, 9.162], [4.225, 2.508, 11.906], [5.571, 4.043, 9.117], [9.833, 10.346, 10.577], [8.227, 6.801, 11.76], [1.117, 7.121, 6.997], [8.032, 2.544, 11.389], [1.428, 1.684, 5.403], [7.371, 4.934, 5.155], [9.78, 4.975, 8.249], [0.213, 1.154, 10.997], [6.162, 5.963, 5.644], [6.855, 2.518, 6.007], [9.676, 9.382, 6.551], [8.59, 4.231, 7.424], [10.389, 1.69, 5.971], [6.634, 8.893, 9.308], [3.717, 4.89, 7.476], [0.492, 8.458, 6.305], [9.459, 9.711, 14.682], [9.308, 5.208, 9.82], [5.886, 2.468, 9.367], [8.219, 7.622, 13.179], [3.178, 8.752, 24.43], [7.784, 9.419, 16.947], [8.618, 3.929, 14.905], [3.775, 3.448, 15.057], [1.429, 2.351, 23.999], [1.429, 7.6, 23.997], [4.941, 5.885, 20.155], [6.681, 6.311, 24.366], [5.795, 1.769, 14.936], [3.178, 4.936, 22.899], [4.929, 7.599, 23.998], [2.006, 8.705, 16.653], [3.835, 1.593, 16.806], [6.214, 7.574, 19.953], [6.282, 4.04, 17.078], [10.182, -0.314, 22.898], [6.323, 0.152, 16.953], [6.648, 4.972, 20.71], [10.177, 3.502, 24.423], [4.928, 9.066, 22.61], [1.352, 0.425, 20.212], [4.926, 9.156, 20.049], [1.748, 6.977, 20.393], [8.503, 1.1, 20.11], [3.293, 7.273, 17.107], [1.369, 8.845, 19.861], [10.18, 6.312, 24.366], [3.18, 1.062, 24.372], [1.43, 3.816, 22.608], [10.293, 5.603, 18.164], [0.549, 8.946, 17.915], [8.431, 9.07, 22.606], [1.431, 1.089, 22.418], [8.432, 6.341, 22.412], [8.429, 2.349, 23.992], [10.18, 8.754, 24.423], [7.098, 3.715, 18.974], [6.676, 3.5, 24.419], [4.926, 1.087, 22.412], [6.68, 1.06, 24.363], [4.736, 1.933, 20.47], [1.257, 3.597, 20.146], [4.929, 6.338, 22.414], [-0.066, 2.13, 20.395], [4.927, 2.35, 23.993], [8.428, 3.819, 22.604], [8.434, 1.09, 22.41], [10.178, 4.935, 22.897], [1.432, 6.338, 22.414], [6.679, -0.316, 22.897], [6.767, 2.214, 20.507], [3.179, 3.503, 24.425], [3.339, -0.201, 20.855], [6.678, 4.936, 22.897], [3.179, -0.315, 22.903], [0.18, 5.367, 20.453], [5.066, 6.602, 11.882], [4.368, 10.187, 15.174], [2.988, 5.084, 20.748], [2.694, 2.191, 20.153], [1.432, 9.064, 22.606], [8.43, 7.602, 23.994], [6.727, 9.993, 20.82], [3.179, 6.311, 24.369], [10.179, 1.061, 24.369], [4.926, 3.817, 22.603], [3.659, 7.57, 20.398], [6.68, 8.752, 24.423], [10.061, 5.792, 16.176], [4.94, 0.596, 19.072], [8.412, 2.325, 18.594], [1.648, 6.75, 18.374], [6.227, -0.015, 13.613], [5.96, 5.307, 14.46], [0.873, 0.334, 18.334], [9.795, 5.138, 14.515], [8.412, 9.897, 18.8], [4.509, 5.99, 18.191], [2.73, 5.377, 16.382], [9.771, 9.129, 16.195], [8.499, 6.453, 14.31], [4.902, 3.614, 19.338], [2.518, 4.638, 14.865], [9.966, -0.348, 20.858], [5.177, 3.791, 12.458], [0.934, 4.341, 14.241], [1.037, 4.014, 18.292], [4.213, 3.91, 17.327], [3.889, 7.444, 15.154], [8.346, 5.166, 18.285], [3.99, 1.603, 14.899], [1.608, 4.715, 11.892], [7.478, 5.718, 16.291], [7.066, 7.671, 16.832], [3.47, 8.898, 14.358], [8.248, 8.276, 20.284], [9.699, 7.529, 18.806], [4.32, 8.972, 17.986], [6.83, 3.294, 14.059], [1.881, 9.341, 13.848], [6.893, 8.472, 13.248], [4.347, 1.313, 12.989], [4.671, 0.129, 17.333], [-0.126, 0.467, 14.317], [4.882, 5.437, 13.131]]}, "run_times": ["melt and quench of 2 cells with the learned potential PET-MAD, 64 runs (177 atoms): 4,263 to 6,006 s each on 4 vCPUs (AMD EPYC).", "r²SCAN relaxation, 127 runs (177 atoms): 154 to 1,325 s each on 16 vCPUs (AMD EPYC, Intel Xeon).", "HSE06 single point, 4 runs (177 atoms): 616 to 988 s each on 16 vCPUs (AMD EPYC, Intel Xeon).", "r²SCAN relaxation (177 atoms): 655 s on 16 vCPUs (Intel Xeon)."]}